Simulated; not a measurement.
{"material": "amorphous Si₉₀H₁₀ at 2.199 g/cm³", "nominal_atomic_percent": {"H": 10.0, "Si": 90.0}, "how_its_cells_were_made": "Learned potentials (NEPs) cooled 6 melts of about 107 atoms (starting temperature 2100 to 2300 K) at 4.8 to 320 K/ps, at the stated density. Of several coolings of each, the amorphous one of lowest energy was annealed by the learned potential PET-MAD. The amorphous ones were 6 from NEP89. VASP, in r²SCAN+rVV10 without spin, then relaxed each glass's atoms at 0 K. Springs hindered gas molecules from forming while it was hot. The density is an input. So fast a quench leaves far more dangling bonds than a real film has, and the composition may really crystallise or unmix.", "cells": 6, "density": {"method": "It's an input.", "g_per_cm3": 2.2}, "pressure": {"method": "The static pressure at that density, in r²SCAN+rVV10 by our DFT code.", "known_error": "It was within 1.5 GPa of VASP's in 19 films. It depends on the quench, and isn't a prediction of a deposited film's stress.", "gpa": 0.5}, "thermal_conductivity": {"method": "Calculated by the harmonic theory of Allen and Feldman, in r²SCAN+rVV10 without spin, by our plane-wave PAW DFT code. That relaxed each cell's atoms again at its volume, to 0.003 eV/Å, and found its force constants by perturbation theory, at 500 eV and the k-point (¼, ¼, ¼). They were interpolated to 4×4×4 wavevectors. The long-ranged forces of the Born charges are left out in every cell, where the filled and empty levels at that k-point, which may be a defect's, lie within 0.5 eV, and the levels there are smeared by 0.05 eV. A mode's diffusivity sums its couplings to the others by the heat flux, and we gave that sum's delta function a Gaussian's standard deviation of 1 to 1.1 meV, which is four spacings of the lower half of the modes. The modes have Bose–Einstein statistics, and the structure is frozen at every temperature. Anharmonicity, the long free paths of sound waves, any electrons' heat and a film's interfaces are left out.", "known_error": "It failed its check, and can read far too low. For 17 films of silicon nitride, silicon and carbon at room temperature, it gave a median 0.7 of the measured value, and 0.4 to 1.0 for eight in ten. It told them apart no better than one constant does. Hydrogenated silicon came out at a third of the measured value, and a bulk diamond-like carbon at under a tenth. Three carbon films read 0.8 to 1.5 at room temperature, and 0.4 to 0.9 at 100 K.", "numerical_tests": "In tests on ten networks' cells, more k-points moved the value at 300 K by 1% or less, and the Born charges' forces by up to 3%. Twice the atoms raised silicon's by 11%. VASP's force constants, with our own sum, agreed within about 1% in one cell.", "cautions": ["Some of these results are doubtful; see the notes after them."], "at_300_k_w_per_m_k": 0.653, "its_standard_error_over_the_cells": 0.01, "by_cell_at_300_k_w_per_m_k": {"1": 0.636, "2": 0.649, "3": 0.671, "4": 0.696, "5": 0.646, "6": 0.622}, "thermal_diffusivity_at_300_k_mm2_per_s": 0.393, "by_temperature_w_per_m_k": {"100 K": 0.4, "150 K": 0.52, "200 K": 0.588, "250 K": 0.628, "300 K": 0.653, "400 K": 0.681, "500 K": 0.695, "600 K": 0.703}, "notes_on_the_results": {"cautions": ["In every cell, halving or doubling the Gaussian changes the value at 100 K by 12 to 16%."]}}, "minimum_thermal_conductivity": {"method": "Cahill and Pohl's formula, for comparison, with the speeds of sound from Voigt's averages of VASP's r²SCAN+rVV10 elastic constants. For those a learned potential proposed how the ions follow a strain.", "known_error": "For 17 films, the value at 300 K was a median 0.75 of the measured one, and 0.55 to 1.5 for eight in ten. It told them apart no better than one constant does.", "longitudinal_and_transverse_speeds_km_per_s": [7.33, 4.28], "at_300_k_w_per_m_k": 1.0, "at_high_temperature_w_per_m_k": 1.2}, "thermodynamics": {"method": "Our harmonic sums over the same r²SCAN+rVV10 modes of our DFT code, at constant volume.", "known_error": "They weren't checked against measurements. They leave out anharmonicity, expansion, the glass transition and the configurational entropy.", "heat_capacity_j_per_g_k": {"100 K": 0.306, "150 K": 0.475, "200 K": 0.603, "250 K": 0.693, "300 K": 0.755, "400 K": 0.83, "500 K": 0.872, "600 K": 0.897}, "vibrational_entropy_at_300_k_j_per_k_and_mole_of_atoms": 19.5, "zero_point_energy_mev_per_atom": 72.4}, "vibrations": {"method": "Our sums over the same harmonic r²SCAN+rVV10 modes and Allen–Feldman diffusivities of our DFT code, with the cells pooled. A participation ratio is 1 where all atoms share a mode's energy equally.", "known_error": "They weren't checked against measurements. In four cells of various glasses, VASP's wavenumbers agreed within about 5 cm⁻¹ (root mean square). So small a cell describes the lowest band poorly, and overstates a localised mode's participation ratio.", "columns": ["per cent of the modes", "their mean diffusivity in mm²/s", "per cent of the conductivity at 300 K", "their mean participation ratio at Γ"], "by_wavenumber_per_cm": {"0 to 100": [4.9, 1.287, 20.7, 0.44], "100 to 200": [26.9, 0.511, 43.5, 0.53], "200 to 300": [9.9, 0.568, 16.5, 0.42], "300 to 400": [15.8, 0.301, 12.6, 0.43], "400 to 500": [25.8, 0.105, 6.2, 0.33], "500 to 600": [9.0, 0.027, 0.5, 0.1], "600 to 700": [3.7, 0.01, 0.1, 0.02], "700 to 800": [0.6, 0.003, 0.0, 0.02], "800 to 900": [0.2, 0.0, 0.0, 0.02], "1100 to 1200": [0.1, 0.0, 0.0, 0.01], "1800 to 1900": [0.1, 0.0, 0.0, 0.01], "2000 to 2100": [0.8, 0.002, 0.0, 0.01], "2100 to 2200": [2.3, 0.003, 0.0, 0.01], "2200 to 2300": [0.2, 0.001, 0.0, 0.01]}}, "run_times": ["r²SCAN+rVV10 relaxation, perturbation theory and Allen–Feldman sums in our DFT code, 6 runs (105 to 111 atoms): 1,558 to 2,012 s each on 16 vCPUs (AMD EPYC)."]}